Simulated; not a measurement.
{"formula": "ScGeF7", "space_group": "P2_1/m", "property": "Seebeck coefficient against doping and temperature", "of": {"carriers": "holes"}, "method": {"name": "Boltzmann equation at a constant relaxation time, on r²SCAN's bands with spin–orbit coupling", "program": "The DFT code and BoltzTraP2 26.3.1", "known_error": "In our only tests with gaps over 1 eV in r²SCAN, on three oxides and TiCoSb, whose gaps reach 2.2 eV, it fell short of all 14 measured coefficients, typically by a third."}, "notes": ["BoltzTraP2 interpolated the bands from 165 k-points that symmetry leaves distinct, and misses further points near the edges by about 1 meV.", "Each mass is that of one parabolic band with as many holes and the same conductivity or Seebeck coefficient.", "The values without an axis are for grains of all orientations side by side. In so low a symmetry the axes are the conductivity's principal ones, which are found anew at each doping and temperature.", "While one sign of carrier conducts, the coefficient depends on how the relaxation time changes with energy, and not on its length. The second set of values has scattering in proportion to the density of states, which in doped crystals missed measurements by more, nearly always falling short, and sometimes had the wrong sign.", "Doping only moves the Fermi level in the static crystal's bands, which is crude at 10²¹ per cm³. Phonon drag and polarons are left out, and whether the crystal can be so doped or so heated isn't calculated.", "The remaining notes are on the crystal's structure and ground state.", "The gap of a halide in r²SCAN is typically 25 to 35% too narrow, by our tests."], "caution": "Some of these results are doubtful; see the notes after them.", "structure": {"cell": {"a": 5.544, "b": 5.267, "c": 7.853, "beta": 107.21}, "sites": [["Sc", "2e", 0.125, 0.25, 0.2005], ["Ge", "2e", 0.3429, 0.25, 0.7299], ["F", "2a", 0, 0, 0], ["F", "2e", 0.2697, 0.25, 0.4923], ["F", "2e", 0.4185, 0.25, 0.9614], ["F", "4f", 0.1073, 0.0031, 0.7077], ["F", "4f", 0.4206, 0.5091, 0.266]], "relaxed_in": "r²SCAN", "starting_structure": "a guess, made by putting other elements into another crystal's structure, and relaxing or resizing it with learned potentials"}, "values": {"net_doping_per_cm3": [1e+18, 1e+19, 1e+20, 1e+21], "seebeck_coefficient_microvolt_per_K": {"300 K": [703, 504, 308, 128], "600 K": [793, 595, 397, 207], "900 K": [840, 641, 443, 248]}, "seebeck_coefficient_with_scattering_by_density_of_states_microvolt_per_K": {"300 K": [644, 446, 252, 82], "600 K": [740, 542, 344, 158], "900 K": [793, 595, 397, 204]}, "seebeck_coefficient_by_axis_microvolt_per_K": {"best conducting": {"300 K": [718, 520, 324, 144], "600 K": [805, 606, 408, 216], "900 K": [840, 641, 443, 246]}, "second": {"300 K": [668, 470, 272, 74], "600 K": [737, 539, 341, 148], "900 K": [810, 612, 414, 228]}, "third": {"300 K": [665, 466, 270, 91], "600 K": [779, 581, 385, 208], "900 K": [887, 689, 492, 306]}}, "conductivity_over_relaxation_time_1e18_per_ohm_m_s": {"300 K": [0.0049, 0.049, 0.48, 4.1], "600 K": [0.0035, 0.035, 0.35, 3.2], "900 K": [0.0028, 0.028, 0.28, 2.6]}, "conductivity_over_relaxation_time_by_axis_1e18_per_ohm_m_s": {"best conducting": {"300 K": [0.01, 0.1, 1.0, 9.3], "600 K": [0.0084, 0.084, 0.84, 7.9], "900 K": [0.0068, 0.068, 0.67, 6.4]}, "second": {"300 K": [0.0032, 0.032, 0.3, 2.1], "600 K": [0.0015, 0.015, 0.15, 1.2], "900 K": [0.00097, 0.0097, 0.096, 0.84]}, "third": {"300 K": [0.0013, 0.012, 0.12, 0.77], "600 K": [0.00069, 0.0069, 0.068, 0.57], "900 K": [0.00058, 0.0058, 0.058, 0.55]}}, "fermi_level_below_the_valence_band_top_eV": {"300 K": [-0.15, -0.09, -0.03, 0.05], "600 K": [-0.36, -0.24, -0.12, 0.01], "900 K": [-0.6, -0.42, -0.24, -0.05]}, "conductivity_mass_in_electron_masses": {"300 K": [5.8, 5.8, 5.9, 6.9], "600 K": [7.9, 8.0, 8.0, 8.7], "900 K": [10, 10, 10, 11]}, "seebeck_mass_in_electron_masses": {"300 K": [5.1, 5.1, 5.0, 4.9], "600 K": [5.1, 5.1, 5.1, 5.1], "900 K": [4.9, 4.9, 4.9, 4.8]}, "highest_power_factor_over_relaxation_time_1e10_W_per_m_K2_s": {"300 K": 7.1, "600 K": 14, "900 K": 16}, "doping_at_that_power_factor_per_cm3": {"300 K": 6e+20, "600 K": 1e+21, "900 K": 1e+21}, "seebeck_coefficient_at_that_power_factor_microvolt_per_K": {"300 K": 166, "600 K": 207, "900 K": 248}, "gap_of_these_bands_eV": 6.06}, "ground_state": {"method": "r²SCAN", "program": "dft", "energy_above_hull_meV_per_atom": 0, "magnetic_order": "none"}, "notes_on_the_results": {"notes": ["The holes are so heavy that they may hop rather than move in bands, which the calculation assumes.", "The bands have a gap of 6.06 eV, against a gap of 6.06 eV without spin–orbit coupling.", "Within 0.3 eV of their top, the valence bands have maxima at the zone-boundary point k = (0, 0, 0.5) (one valley), at the zone-boundary point k = (0.5, 0, 0) (one valley, 0.15 eV lower), at the zone-boundary point k = (0.5, 0.5, −0.5) (one valley, 0.23 eV lower) and at the zone-boundary point k = (0, 0, 0.5) (one valley, 0.27 eV lower). Here k is in the reciprocal axes of the conventional cell. Valleys with a barrier of under 15 meV between them count as one.", "The highest power factor is sought among the dopings of 10¹⁷ to 10²¹ per cm³ that give the coefficient the carriers' own sign, and leave the Fermi level within 0.5 eV of the gap. At 600 and 900 K it is still rising at one of those limits."]}, "run_times": {"this_property": ["r²SCAN+SOC single point with band energies, 2 runs (18 atoms, 48 k-points): 17 s (bands at 56 k-points) and 68 s (bands at 149 k-points) on 16 vCPUs (Intel Xeon).", "BoltzTraP2, band interpolation and Boltzmann transport (18 atoms, 22 bands, 165 irreducible k-points): 9 s on 4 vCPUs (AMD EPYC).", "BoltzTraP2, band interpolation and search for valleys (18 atoms, 22 bands, 165 irreducible k-points): 3 s on 4 vCPUs (AMD EPYC).", "Together these used 23 vCPU-minutes."]}}